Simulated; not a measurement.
{"material": "amorphous SiO₂/largely crystalline HfO₂ with an oxide layer of P, at 3.6×10¹⁴ cations/cm²", "family": "thinner and thicker dipole layers between amorphous silica and largely crystalline hafnia", "design": {"dopant": "P", "codopant": null, "share": 50, "cations": 4}, "added_cations_1e14_per_cm2": {"P": 3.63}, "method": "Learned potentials made this structure. NEP89 quenched the two films, and PET-MAD relaxed them, and then, with every mass set to 25 u, melted the middle of the stack at 5000 K, held it at 3200 K for 4.5 ps, cooled it to 1400 K in 9 ps and then to 100 K, and relaxed it. r²SCAN at 500 eV (PAW, Γ point, dipole correction) then relaxed it for up to 12 steps, towards 0.12 eV/Å. Atoms tagged 0 stayed where the potentials put them, and those tagged 2 moved as one body. The undoped stacks' and crystalline oxides' values were calculated beforehand in the DFT code, with the same PAW files. A threshold shift is the vacuum step of a blank, which is the same stack with a layer of HfO₂, less this stack's. In trials with P alone, at eight cations a cell, no chain of bonds joined the silica to the hafnia in 3 of 16 cells. The shift of such a cell is that of two separate faces with the oxide between them, and not of a bonded gate stack. The blank's layer has as many cations as this one. What HSE06 adds to the blank is taken from a blank with eight. No cell was tested for whether bonds still join the silica to the hafnia.", "check_against_measurements": "At this dose the method failed its check. With La, Al and Y, mean shifts from the blank were 0.165 V off, where predicting no shift gives 0.166, though the three came out in the measured order. From the stack with no layer, which wasn't the check's zero, they were 0.05 V off. The measured values were interpolated or scaled from other doses, and the other elements and quantities are unchecked at this one. No measured shift was compared for P.", "limits": "There is no silicon channel, gate metal or fixed charge, and the layer was put at the interface by hand. The potentials have no explicit long-range electrostatics. PET-MAD's energies favour large dipoles more than r²SCAN's do, so it probably exaggerates differences between layers. The slab's free faces can set its gap. The melt's height is fixed by an assumed volume for each oxide, which the added thickness mostly repeats.", "note": "This is one small glass. Its step scatters from glass to glass by 0.6 to 1.2 V, depending on the layer, so only the mean of many is a prediction. A state's shares are as the DFT code divides it among the atoms, and another division would give other shares.", "zero_of_the_shifts": "The blank only adds HfO₂ to HfO₂, which should shift nothing, yet its vacuum step lies 0.21 ± 0.05 V from that of the stack with no layer, for an unknown cause. So the zero of these shifts is unsure by about that much, and those from the blank were mostly more negative than the measured ones.", "threshold_shift_of_all_cells_V": {"mean": -0.43, "standard_error": 0.091, "cells": 123, "mean_from_the_stack_with_no_layer": -0.207}, "r2SCAN": {"vacuum_step_hafnia_less_silica_eV": -1.256, "slab_gap_eV": 4.074, "highest_filled_state_shares": {"Si": 0.0, "O": 0.95, "Hf": 0.05, "P": 0.0}, "lowest_empty_state_shares": {"Si": 0.0, "O": 0.35, "Hf": 0.65, "P": 0.0}, "threshold_shift_V": -0.717, "largest_force_left_eV_per_angstrom": 0.084, "dopants": {"P": {"effective_coordination_number": 3.97, "oxygen_bond_angstrom": 1.536, "share_of_its_oxygens_on_Si": 0.19, "share_of_its_oxygens_on_Hf": 0.81}}, "Si_O_Si_bridges": 43, "oxygens_on_one_Si": 10, "O_O_bonds": 0}, "structure_from_the_learned_potentials": {"cell_angstrom": [10.5, 10.5, 28.0], "elements": "Si O O O O O Si Si Si O O Si O O O O Si O Si O O Si Si O O O Si O O Si O O Si Si O Si O Si O O Si Si Si O O O O O Si O O O O O O O O O Si O O O Si O Si O Si O O O Si O Hf Hf Hf O O O O O O O O O O O O Hf Hf Hf O O Hf Hf Hf O Hf Hf O Hf Hf O O O O O Hf O O O Hf Hf O Hf O O O Hf O Hf O O O O O O O O Hf O O O O O O Hf Hf Hf O Hf O O O O O P P O O P O O O O P O O O", "tags": "11100010111010010101100000010100011110001100100101010010101101101001010122221122211221111112112221212121112211112111221221111222221221212221112211111111111111", "positions_angstrom": [[9.164, 5.731, 11.061], [7.2, 1.687, 9.678], [4.809, 0.666, 10.07], [1.648, 9.165, 5.499], [3.771, 7.743, 5.121], [7.476, 1.032, 5.762], [2.117, 1.261, 13.188], [8.667, 5.42, 8.175], [6.266, 7.663, 13.111], [1.487, 2.545, 13.923], [5.357, 7.647, 11.806], [5.131, 8.196, 5.908], [0.872, 0.525, 12.445], [7.151, 5.95, 8.055], [3.136, 3.356, 7.064], [8.486, 7.156, 10.792], [9.757, 3.975, 6.153], [8.922, 4.927, 9.703], [4.71, 3.02, 7.036], [3.683, 9.582, 11.711], [1.623, 4.13, 9.475], [0.182, 9.459, 6.115], [2.316, 7.725, 5.818], [6.136, 0.165, 7.784], [9.752, 8.157, 5.778], [8.655, 4.036, 7.342], [6.038, 0.501, 6.225], [3.231, 1.614, 12.063], [9.465, 2.635, 5.348], [1.17, 4.342, 11.053], [4.958, 1.707, 6.098], [1.26, 6.576, 5.398], [10.224, 6.617, 5.963], [4.367, 0.541, 11.616], [5.621, 0.787, 12.616], [8.153, 0.76, 10.546], [8.413, 5.054, 12.374], [5.891, 5.716, 7.066], [1.317, 1.88, 8.366], [0.708, 3.971, 6.87], [5.786, 1.299, 8.976], [3.802, 8.004, 11.393], [0.189, 0.71, 8.525], [9.818, 6.382, 7.534], [9.745, 0.819, 10.09], [0.458, 9.828, 7.691], [9.933, 0.17, 5.399], [6.71, 3.635, 13.496], [9.016, 1.282, 6.116], [0.125, 3.28, 11.837], [6.062, 6.858, 5.892], [1.312, 10.367, 9.815], [9.345, 1.273, 7.736], [4.539, 5.926, 7.958], [3.612, 7.61, 9.825], [2.402, 7.455, 7.428], [9.993, 9.116, 11.581], [9.585, 5.311, 5.225], [0.054, 3.182, 13.53], [2.324, 4.633, 12.133], [4.741, 8.423, 7.479], [7.703, 9.69, 10.482], [0.385, 10.384, 11.074], [5.104, 2.772, 8.581], [8.468, 8.625, 11.437], [5.697, 9.625, 5.402], [1.774, 3.389, 7.935], [0.27, 5.767, 11.275], [5.662, 4.224, 6.467], [4.805, 10.054, 16.075], [3.788, 7.325, 8.234], [8.314, 1.18, 12.072], [4.475, 4.525, 22.439], [7.975, 9.777, 22.457], [6.225, 1.86, 21.342], [7.975, 0.745, 21.065], [2.788, 7.304, 19.264], [6.333, 7.334, 19.213], [6.227, 8.483, 22.826], [4.476, 3.272, 20.854], [7.979, 8.527, 20.872], [0.445, 10.032, 18.831], [2.825, 7.264, 12.423], [6.223, 5.672, 22.872], [6.222, 0.426, 22.878], [6.252, 1.893, 19.173], [8.328, 9.984, 17.398], [4.525, 8.342, 18.743], [7.862, 8.584, 18.812], [7.132, 1.651, 13.526], [9.643, 7.57, 19.11], [4.475, 0.744, 21.057], [1.83, 5.977, 13.54], [0.888, 1.391, 18.641], [4.475, 9.779, 22.454], [0.975, 0.746, 21.058], [0.975, 4.526, 22.444], [7.835, 3.374, 18.718], [4.478, 8.524, 20.87], [6.265, 0.803, 17.295], [7.974, 4.524, 22.442], [3.197, 4.632, 17.692], [2.725, 0.429, 22.875], [0.74, 0.971, 16.624], [5.099, 7.667, 16.822], [7.953, 2.101, 17.117], [2.727, 7.115, 21.351], [9.722, 3.233, 22.818], [9.668, 2.135, 19.219], [0.892, 8.723, 16.46], [4.503, 3.226, 18.613], [1.057, 8.199, 18.63], [9.728, 8.485, 22.828], [9.837, 5.278, 16.208], [9.344, 2.317, 14.28], [2.974, 9.5, 17.987], [7.976, 6.0, 21.059], [9.724, 1.863, 21.346], [6.116, 4.353, 18.549], [9.727, 7.116, 21.352], [2.727, 5.673, 22.872], [2.703, 0.363, 14.363], [0.153, 4.728, 14.121], [9.368, 7.314, 16.096], [2.73, 2.003, 19.191], [2.726, 3.233, 22.81], [0.971, 3.273, 20.86], [9.726, 0.428, 22.879], [2.725, 1.862, 21.34], [7.975, 3.273, 20.857], [0.973, 3.951, 16.611], [9.725, 5.673, 22.872], [0.977, 5.998, 21.058], [5.63, 8.33, 14.44], [0.976, 8.523, 20.87], [9.161, 0.779, 16.047], [0.975, 9.78, 22.453], [6.226, 7.115, 21.35], [6.224, 3.231, 22.811], [2.423, 10.141, 16.15], [8.904, 4.752, 17.753], [6.455, 6.086, 13.509], [4.477, 5.998, 21.054], [2.725, 8.485, 22.824], [9.695, 9.574, 14.913], [7.478, 4.939, 13.621], [4.702, 8.566, 15.657], [7.664, 8.428, 12.848], [6.015, 9.766, 18.607], [10.336, 8.271, 15.377], [8.185, 5.042, 14.934], [1.154, 6.228, 17.226], [4.747, 2.027, 17.066], [2.62, 5.429, 15.341], [2.073, 5.034, 16.758], [3.236, 8.379, 15.291], [7.249, 0.664, 15.208], [0.539, 7.488, 14.269]]}, "structure_after_r2SCAN": {"cell_angstrom": [10.5, 10.5, 28.0], "elements": "Si O O O O O Si Si Si O O Si O O O O Si O Si O O Si Si O O O Si O O Si O O Si Si O Si O Si O O Si Si Si O O O O O Si O O O O O O O O O Si O O O Si O Si O Si O O O Si O Hf Hf Hf O O O O O O O O O O O O Hf Hf Hf O O Hf Hf Hf O Hf Hf O Hf Hf O O O O O Hf O O O Hf Hf O Hf O O O Hf O Hf O O O O O O O O Hf O O O O O O Hf Hf Hf O Hf O O O O O P P O O P O O O O P O O O", "tags": "11100010111010010101100000010100011110001100100101010010101101101001010122221122211221111112112221212121112211112111221221111222221221212221112211111111111111", "positions_angstrom": [[9.273, 5.833, 10.958], [7.252, 1.745, 9.616], [4.903, 0.627, 10.027], [1.648, 9.165, 5.499], [3.771, 7.743, 5.121], [7.476, 1.032, 5.762], [2.243, 1.425, 13.05], [8.667, 5.42, 8.175], [6.399, 7.758, 12.91], [1.62, 2.704, 13.786], [5.534, 7.798, 11.573], [5.131, 8.196, 5.908], [0.969, 0.633, 12.411], [7.151, 5.95, 8.055], [3.136, 3.356, 7.064], [8.676, 7.261, 10.539], [9.757, 3.975, 6.153], [8.964, 4.919, 9.688], [4.71, 3.02, 7.036], [3.734, 9.66, 11.693], [1.682, 4.188, 9.403], [0.182, 9.459, 6.115], [2.316, 7.725, 5.818], [6.136, 0.165, 7.784], [9.752, 8.157, 5.778], [8.655, 4.036, 7.342], [6.038, 0.501, 6.225], [3.266, 1.74, 11.832], [9.465, 2.635, 5.348], [1.253, 4.425, 10.96], [4.958, 1.707, 6.098], [1.26, 6.576, 5.398], [10.224, 6.617, 5.963], [4.407, 0.621, 11.549], [5.635, 0.936, 12.556], [8.22, 0.832, 10.481], [8.515, 5.28, 12.304], [5.891, 5.716, 7.066], [1.317, 1.88, 8.366], [0.708, 3.971, 6.87], [5.832, 1.32, 8.946], [3.938, 8.106, 11.315], [0.189, 0.71, 8.525], [9.818, 6.382, 7.534], [9.825, 0.896, 10.078], [0.458, 9.828, 7.691], [9.933, 0.17, 5.399], [6.853, 3.783, 13.398], [9.016, 1.282, 6.116], [0.198, 3.379, 11.723], [6.062, 6.858, 5.892], [1.38, 10.391, 9.782], [9.345, 1.273, 7.736], [4.539, 5.926, 7.958], [3.61, 7.659, 9.799], [2.402, 7.455, 7.428], [10.111, 9.191, 11.536], [9.585, 5.311, 5.225], [0.173, 3.308, 13.404], [2.432, 4.708, 12.003], [4.741, 8.423, 7.479], [7.818, 9.758, 10.376], [0.485, 10.464, 11.053], [5.104, 2.772, 8.581], [8.616, 8.679, 11.283], [5.697, 9.625, 5.402], [1.774, 3.389, 7.935], [0.38, 5.862, 11.167], [5.662, 4.224, 6.467], [5.007, 10.202, 15.838], [3.788, 7.325, 8.234], [8.354, 1.25, 12.007], [4.779, 4.676, 22.11], [8.279, 9.929, 22.128], [6.529, 2.012, 21.013], [8.279, 0.897, 20.736], [3.092, 7.439, 18.944], [6.631, 7.464, 18.882], [6.531, 8.634, 22.497], [4.78, 3.423, 20.525], [8.283, 8.678, 20.543], [0.754, 10.214, 18.498], [3.073, 7.307, 12.388], [6.527, 5.823, 22.543], [6.526, 0.578, 22.549], [6.529, 2.034, 18.862], [8.618, 10.182, 17.168], [4.825, 8.459, 18.43], [8.167, 8.702, 18.477], [7.164, 1.781, 13.416], [9.951, 7.721, 18.819], [4.779, 0.896, 20.728], [1.968, 6.071, 13.394], [1.172, 1.582, 18.356], [4.779, 9.93, 22.125], [1.279, 0.897, 20.729], [1.279, 4.678, 22.115], [8.099, 3.524, 18.414], [4.782, 8.676, 20.542], [6.527, 0.938, 17.015], [8.278, 4.676, 22.114], [3.414, 4.776, 17.467], [3.029, 0.58, 22.546], [0.983, 1.163, 16.338], [5.311, 7.783, 16.489], [8.203, 2.288, 16.802], [3.031, 7.266, 21.022], [10.026, 3.384, 22.488], [9.938, 2.29, 18.897], [1.097, 8.903, 16.18], [4.788, 3.379, 18.29], [1.359, 8.368, 18.36], [10.032, 8.636, 22.499], [10.039, 5.509, 16.003], [9.481, 2.446, 14.131], [3.242, 9.64, 17.721], [8.28, 6.152, 20.73], [10.028, 2.015, 21.017], [6.388, 4.506, 18.228], [10.031, 7.267, 21.023], [3.031, 5.825, 22.543], [2.979, 0.59, 14.177], [0.258, 4.849, 13.983], [9.52, 7.548, 15.963], [3.042, 2.14, 18.861], [3.03, 3.384, 22.481], [1.275, 3.424, 20.531], [10.03, 0.579, 22.55], [3.029, 2.013, 21.012], [8.279, 3.424, 20.528], [1.153, 4.125, 16.456], [10.029, 5.824, 22.543], [1.281, 6.149, 20.729], [5.765, 8.563, 14.141], [1.28, 8.675, 20.541], [9.417, 0.962, 15.791], [1.279, 9.931, 22.124], [6.53, 7.267, 21.022], [6.528, 3.382, 22.482], [2.632, 10.311, 15.931], [9.16, 4.958, 17.548], [6.482, 6.201, 13.395], [4.781, 6.149, 20.724], [3.029, 8.637, 22.495], [9.876, 9.728, 14.648], [7.571, 5.111, 13.534], [4.872, 8.733, 15.387], [7.856, 8.396, 12.688], [6.298, 9.881, 18.295], [10.494, 8.442, 15.163], [8.295, 5.266, 14.831], [1.404, 6.419, 16.988], [5.058, 2.213, 16.722], [2.815, 5.521, 15.13], [2.276, 5.18, 16.56], [3.406, 8.552, 15.034], [7.437, 0.738, 15.014], [0.633, 7.556, 14.09]]}, "run_times": ["melt and quench of 2 cells with the learned potential PET-MAD, 64 runs (158 atoms): 2,179 to 6,415 s each on 4 vCPUs (AMD EPYC, Intel Xeon).", "r²SCAN relaxation, 128 runs (158 atoms): 103 to 735 s each on 16 vCPUs (AMD EPYC, Intel Xeon).", "HSE06 single point, 4 runs (158 atoms): 361 to 470 s each on 16 vCPUs (AMD EPYC)."]}